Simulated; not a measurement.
{"formula": "PaF5", "space_group": "I4/m", "property": "spin–orbit splittings at the band edges", "method": {"name": "r²SCAN with spin–orbit coupling", "program": "dft", "known_error": "In our tests on 11 semiconductors with no atom heavier than tellurium, r²SCAN's split-off energies were typically 5% under the measured ones (in Carrier and Wei, arXiv:cond-mat/0403409), while its gaps are usually too narrow, and its spin splittings have had only one test against measurement (Sakano et al., arXiv:1205.3005)."}, "notes": ["The bands, and so the gap, were made self-consistent with spin–orbit coupling, with no atom moved.", "The crystal has an inversion, which with time reversal keeps every level twofold, so no band's spins are split.", "Coordinates of k are in the reciprocal axes of the conventional cell.", "The remaining notes are on the crystal's structure and ground state.", "Few compounds of Pa have been made, so a missing competing phase is likelier than usual.", "Where empty 5f levels set the gap, that in r²SCAN+rVV10 can be far narrower than a hybrid functional's, and we haven't tested it against measurement.", "With spin–orbit coupling a gap in r²SCAN+rVV10 is usually too narrow, so it needn't be nearer the real one than the gap without."], "caution": "The crystal's structure or ground state is in some doubt; see the notes after the results.", "structure": {"cell": {"a": 6.327, "c": 4.507}, "sites": [["Pa", "2a", 0, 0, 0], ["F", "2b", 0, 0, 0.5], ["F", "8h", 0.1189, 0.3008, 0]], "relaxed_in": "r²SCAN+rVV10", "starting_structure": "a calculated one, made by putting other elements into a structure from the Materials Project or the Crystallography Open Database and relaxing it with the learned potential PET-OMat"}, "values": {"r²SCAN_gap_without_the_coupling_eV": 4.68, "r²SCAN_gap_with_the_coupling_eV": 4.3, "valence_top_at": "zone-boundary point k = (1, 0, 0)", "conduction_bottom_at": "zone-boundary point k = (0.5, 0, 0.5)", "valence_spin_splitting_meV": 0, "valence_spin_splitting_coefficient_α_eV_Å": 0, "conduction_spin_splitting_meV": 0, "conduction_spin_splitting_coefficient_α_eV_Å": 0}, "ground_state": {"method": "r²SCAN+rVV10", "program": "dft", "energy_above_hull_meV_per_atom": 63, "magnetic_order": "none"}, "notes_on_the_results": {"notes": ["Without the coupling, the valence edge at the zone-boundary point k = (0.5, 0.5, 0) has three levels within 643 meV. With it, the second pair of levels there lies 503 meV lower than the first, and the third 829 meV lower. The closest fit to one threefold level has a split-off energy of 402 meV. That doesn't count as a value, since levels so far apart may be unrelated, and fit by chance.", "Without the coupling, the conduction edge isn't a threefold level that lies clear of the other bands, so it gets no split-off energy.", "The remaining notes are on the crystal's structure and ground state.", "The crystal lies 63 meV per atom above another structure of this formula, one from our own calculations in space group I-42d."]}, "run_times": {"this_property": ["r²SCAN single point, 2 runs (6 atoms): 3 s (96 k-points) and 6 s (500 k-points) on 4 vCPUs (AMD EPYC).", "r²SCAN single point with band energies, 2 runs (6 atoms, 96 k-points): 5 s (bands at 24 k-points) and 7 s (bands at 108 k-points) on 4 vCPUs (AMD EPYC).", "r²SCAN+SOC single point with band energies (6 atoms, 96 k-points, with a search for the band edges over many further k-points): 5 s on 16 vCPUs (AMD EPYC).", "Together these used 2.7 vCPU-minutes."]}}